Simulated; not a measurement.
{"formula": "BiMn2O5", "space_group": "Pbam", "property": "the elastic constants, and the bulk, shear and Young's moduli", "method": {"name": "small strains, starting from the crystal as relaxed in RPBE", "program": "our DFT code", "run_in": "RPBE", "as_run": ["Our DFT code strained the relaxed crystal, in RPBE."], "by_quantity": ["bulk modulus: RPBE, Hill's mean"], "in_general": "The cell is strained slightly along each independent direction, its atoms are relaxed, and the elastic constants are read from the stresses, in the ground state's own method and magnetic order. The moduli are Hill's means for a dense polycrystal at 0 K. They say how a perfect crystal gives at first, and nothing of when it yields or breaks. Our DFT code, VASP or ABINIT gives the forces and stresses, and our own scripts fit the constants to them. Outside our DFT code they also relax the atoms, and they correct VASP's stress for its cutoff."}, "notes": ["Our DFT code strained the relaxed crystal, in RPBE."], "values": {"bulk_modulus_in_GPa": 110, "shear_modulus_in_GPa": 61, "Young's_modulus_in_GPa": 155}, "structure": {"cell": {"a": 7.749, "b": 8.663, "c": 5.828}, "sites": [["Bi", "4g", 0.163, 0.3336, 0], ["Mn", "4e", 0, 0, 0.2617], ["Mn", "4h", 0.096, 0.6474, 0.5], ["O", "4f", 0, 0.5, 0.2869], ["O", "4g", 0.1519, 0.0549, 0], ["O", "4h", 0.1438, 0.0726, 0.5], ["O", "8i", 0.1107, 0.7988, 0.2549]], "relaxed_in": "RPBE", "starting_structure": "a measured one from the Crystallography Open Database"}, "notes_on_the_results": {"notes": ["Elastic constants in GPa (atoms relaxed under strains of about 1%, x along a and y in the plane of a and b): C₁₁ = 122, C₁₂ = 83.3, C₁₃ = 54.1, C₂₂ = 252, C₂₃ = 90.6, C₃₃ = 229, C₄₄ = 65.7, C₅₅ = 66.1, C₆₆ = 59.1.", "A polycrystal, by Hill's mean: bulk modulus 110 GPa, shear modulus 61.3 GPa, Young's modulus 155 GPa, Poisson's ratio 0.26."]}, "run_times": {"this_calculation": ["Our DFT code, RPBE relaxation in a fixed cell for the elastic constants, 7 runs (64 atoms, 36 k-points, spin-polarised): from 2.4 min (2 steps) to 7.7 min (6 steps) on 16 vCPUs, summing to 38 min."]}}